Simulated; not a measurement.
{"formula": "Lu2Si2O7", "space_group": "P-1", "property": "relaxed structure and formation energy", "method": {"name": "r²SCAN", "program": "dft", "known_error": "On oxides and halides in our tests, it missed measured formation enthalpies by 0.07 eV per atom and volumes by 1% on average. Its competing phases and elements may have used any of our builds. Put on one zero, their energies agreed within 0.13 meV per atom in nine of ten, but about one magnetic run in fifty ended in another state."}, "notes": ["A learned potential took the relaxation's first steps, and DFT finished it. No distortion of lower symmetry was looked for, except any that an order of spins or orbitals brings, so the crystal may be unstable against one.", "The hull is built from a list of measured and predicted phases of these elements, in the same method. Most of those were relaxed by a learned potential and then loosely by DFT, which in a few left the potential's cell as it was.", "A label such as Lu1 counts that element's sites, in the structure's order.", "The formation energy is relative to hcp Lu (ferromagnetic in r²SCAN, unlike the real metal; the moments lower that metal by about 25 meV per Lu atom), diamond Si and O₂ molecules.", "The gap in r²SCAN is typically 20 to 30% too narrow, by our tests."], "structure": {"cell": {"a": 6.533, "b": 6.555, "c": 11.895, "alpha": 94.22, "beta": 91.8, "gamma": 92.47}, "sites": [["Lu", "2i", 0.0457, 0.3269, 0.114], ["Lu", "2i", 0.1178, 0.0887, 0.3554], ["Lu", "2i", 0.3239, 0.8252, 0.111], ["Lu", "2i", 0.3678, 0.2128, 0.6355], ["Si", "2i", 0.1426, 0.6232, 0.3762], ["Si", "2i", 0.1572, 0.1484, 0.8863], ["Si", "2i", 0.3781, 0.722, 0.5936], ["Si", "2i", 0.4882, 0.6654, 0.8256], ["O", "2i", 0.0013, 0.3345, 0.9178], ["O", "2i", 0.0035, 0.9826, 0.8141], ["O", "2i", 0.0396, 0.2281, 0.5844], ["O", "2i", 0.0731, 0.4104, 0.3068], ["O", "2i", 0.2262, 0.9016, 0.6226], ["O", "2i", 0.228, 0.0816, 0.0083], ["O", "2i", 0.2797, 0.5702, 0.4881], ["O", "2i", 0.2907, 0.782, 0.3105], ["O", "2i", 0.3, 0.7047, 0.9075], ["O", "2i", 0.3496, 0.4859, 0.1238], ["O", "2i", 0.3535, 0.2114, 0.8168], ["O", "2i", 0.3881, 0.1329, 0.2145], ["O", "2i", 0.4013, 0.5615, 0.6941], ["O", "2i", 0.411, 0.1756, 0.4499]], "relaxed_in": "r²SCAN", "before_relaxation": {"source": "a calculated one from the Open Quantum Materials Database", "space_group": "P-1", "cell": {"a": 6.494, "b": 6.526, "c": 11.836, "alpha": 94.3, "beta": 91.62, "gamma": 92.24}, "sites": [["Lu", "2i", 0.0488, 0.3287, 0.1136], ["Lu", "2i", 0.1155, 0.0883, 0.3553], ["Lu", "2i", 0.3229, 0.827, 0.1117], ["Lu", "2i", 0.3693, 0.2142, 0.6339], ["Si", "2i", 0.1426, 0.623, 0.3767], ["Si", "2i", 0.1587, 0.1476, 0.8855], ["Si", "2i", 0.3811, 0.7241, 0.5954], ["Si", "2i", 0.4863, 0.6642, 0.8275], ["O", "2i", 0.0004, 0.3353, 0.9178], ["O", "2i", 0.0007, 0.9806, 0.8148], ["O", "2i", 0.0419, 0.2282, 0.5811], ["O", "2i", 0.0726, 0.4085, 0.3065], ["O", "2i", 0.2258, 0.905, 0.6239], ["O", "2i", 0.2341, 0.0846, 0.0091], ["O", "2i", 0.2863, 0.57, 0.4878], ["O", "2i", 0.2894, 0.7844, 0.3097], ["O", "2i", 0.2952, 0.7053, 0.9097], ["O", "2i", 0.3501, 0.4892, 0.1218], ["O", "2i", 0.3555, 0.2105, 0.8142], ["O", "2i", 0.3891, 0.1338, 0.2147], ["O", "2i", 0.3993, 0.5583, 0.695], ["O", "2i", 0.407, 0.1709, 0.4487]]}}, "values": {"formation_energy_eV_per_atom": -3.454, "energy_above_hull_meV_per_atom": 31, "cohesive_energy_eV_per_atom": 6.9, "band_gap_eV": 5.24, "gap_is_direct": false, "least_direct_gap_eV": 5.35, "density_g_per_cm3": 6.78, "volume_Å3_per_atom": 11.53, "magnetic_order": "none", "dimensions_of_bonding": 3, "is_polar": false, "nearest_neighbours_Å": {"Si–O": 1.6, "Lu–O": 2.15}, "neighbours": {"Lu1": "7 O at 2.20 to 2.35 Å [1 more O at 2.89 Å]", "Lu2": "8 O (7 at 2.15 to 2.49 and 1 at 2.88 Å)", "Lu3": "8 O at 2.25 to 2.67 Å [1 more O at 3.35 Å]", "Lu4": "6 O at 2.16 to 2.34 Å [LuO₆ octahedron, angles 71 to 112°; 3 more O at 3.09 to 3.12 Å]", "Si1, Si2, Si3 and Si4": "4 O at 1.60 to 1.73 Å [SiO₄ tetrahedron, angles 98 to 117°]", "O1 and O8": "1 Si at 1.65 Å and 3 Lu at 2.30 to 2.43 Å", "O2 and O3": "1 Si at 1.63 Å and 3 Lu (2 at 2.15 to 2.44 and 1 at 2.67 to 2.88 Å)", "O4, O5, O6, O9, O10, O11, O12 and O14": "1 Si at 1.60 to 1.63 Å and 2 Lu at 2.16 to 2.49 Å", "O7": "2 Si at 1.64 and 1.65 Å (130° apart)", "O13": "2 Si at 1.66 and 1.73 Å (117° apart) and 1 Lu at 2.34 Å"}, "shortest_distances_of_other_pairs_Å": {"Si–Si": 2.88, "Lu–Si": 2.99, "Lu–Lu": 3.4}, "lowest_mixture_of_other_formulas": [{"formula": "Lu6Si4O17", "space_group": "P2/c", "share_of_atoms": 0.818, "formation_energy_eV_per_atom": -3.563, "structure_is_by_analogy": true}, {"formula": "SiO2", "space_group": "P3_221", "share_of_atoms": 0.182, "formation_energy_eV_per_atom": -3.021, "structure_is_from": "the Materials Project"}], "energy_above_that_mixture_meV_per_atom": 10}, "measured": ["Measured on Lu2Si2O7 (thortveitite type, monoclinic, C2/m): density 6.23 g/cm³.", "Measured on Lu2Si2O7 (C2/m): optical gap 7.15 eV (10 K, exciton peak in synchrotron VUV luminescence excitation).", "Measured on Lu2Si2O7 (C2/m): volume 12.51 Å³/atom (293 K, diffraction)."], "notes_on_the_results": {"notes": ["Its formula gives only the ratio of its atoms. Judged by their distances, some form Si3O10 and SiO4 groups.", "Through its 6 to 8 O, each Lu shares a face with 0 to 1 Lu, edges with 3 to 5 Lu and 0 to 1 Si, and corners with 0 to 1 Lu and 5 to 7 Si. Through its 4 O, each Si shares edges with 0 to 2 Lu, and corners with 5 to 7 Lu and 0 to 2 Si (Si–O–Si 117 to 130°).", "The crystal lies 31 meV per atom above another structure of this formula, a measured one (COD 8100597) in space group C2/m. That structure has a formation energy of −3.485 eV per atom and 12.5 Å³ per atom, and is listed with 11 atoms in its primitive cell. On its own mesh of k-points, that structure's gap is 5.3 eV in r²SCAN.", "No moments survive from a start with parallel spins.", "The band gap is indirect, from the zone-boundary point k = (0, 0.5, −0.5) to Γ. The least direct gap lies at Γ. Here k is in the reciprocal axes of the conventional cell."]}, "run_times": {"relaxation_and_ground_state": ["The learned potential PET-MAD, first guess at the structure, which DFT may not use (44 atoms): 23 s on 4 vCPUs (Intel Xeon).", "r²SCAN single point, 2 runs (44 atoms): 14 s (18 k-points, spin-polarised) and 26 s (90 k-points) on 16 vCPUs (AMD EPYC).", "r²SCAN relaxation (44 atoms, 18 k-points, 7 steps): 52 s on 16 vCPUs (Intel Xeon).", "r²SCAN single point with band energies, 2 runs (44 atoms, 18 k-points): 20 s (bands at 29 k-points) and 48 s (bands at 107 k-points) on 16 vCPUs (AMD EPYC).", "Together these used 44 vCPU-minutes."]}}